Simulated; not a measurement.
{"formula": "MgSc2NbN4", "space_group": "P2/m", "property": "plasma frequency and Fermi velocity", "method": {"name": "r²SCAN", "program": "The DFT code and BoltzTraP2 26.3.1", "known_error": "In our tests on 28 metals, its plasma frequencies missed the measured ones by 13% in the median and were mostly too high, most of all in the magnets Fe and FeSn, at 1.7 and 2.6 times the measured."}, "notes": ["BoltzTraP2 interpolated the bands from 666 irreducible k-points. The sums over the Fermi surface are at 300 K, without spin–orbit coupling. The plasma frequency is Drude's, unscreened. All electrons are taken to have one mean free path λ, which isn't calculated. Correlations that make electrons heavier are left out."], "values": {"plasma_frequency_eV": 4.48, "rms_fermi_velocity_1e5_m_per_s": 7.35, "resistivity_times_mean_free_path_1e-16_ohm_m2": 18.3, "lowest_plasma_frequency_eV": 3.92, "highest_plasma_frequency_eV": 5.25, "resistivity_times_mean_free_path_along_best_axis_1e-16_ohm_m2": 13.6, "resistivity_times_mean_free_path_along_worst_axis_1e-16_ohm_m2": 23.3}, "structure": {"cell": {"a": 5.404, "b": 3.128, "c": 5.416, "beta": 108.98}, "sites": [["Mg", "1a", 0, 0, 0], ["Sc", "1e", 0.5, 0.5, 0], ["Sc", "1g", 0.5, 0, 0.5], ["Nb", "1f", 0, 0.5, 0.5], ["N", "2m", 0.2449, 0, 0.7445], ["N", "2n", 0.2433, 0.5, 0.2604]], "relaxed_in": "r²SCAN", "starting_structure": "a calculated one from the Alexandria database"}, "ground_state": {"method": "r²SCAN", "program": "dft", "energy_above_hull_meV_per_atom": 32, "magnetic_order": "none"}, "notes_on_the_results": {"notes": ["The plasma frequency is 5.25 eV along b, 4.16 at 8° from a and 3.92 at 8° from the normal to the ab plane, with a root mean square of 4.48. On their own k-mesh, these sums have 0.15 states per eV and atom at the Fermi level.", "The resistivity times λ is 13.6 × 10⁻¹⁶ Ω m² along b, 21.0 at 11° from a and 23.3 at 11° from the normal to the ab plane, with a harmonic mean of 18.3."]}, "run_times": {"this_property": ["r²SCAN single point with band energies, 3 runs (8 atoms, 540 k-points): from 7 s (bands at 241 k-points) to 9 s (bands at 666 k-points) on 16 vCPUs (AMD EPYC), summing to 23 s.", "BoltzTraP2, band interpolation and Boltzmann transport, 2 runs (8 atoms, 2 bands): 7 s (241 irreducible k-points) and 7 s (666 irreducible k-points) on 4 vCPUs (AMD EPYC).", "Together these used 7.1 vCPU-minutes."]}}